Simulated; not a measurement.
{"title": "Ge₂H₆(g) → GeH₃* + GeH₃*, at whichever two nearby dimer atoms give the lowest path (bare Si and bare Si) on Si(001)-2×1, strained by −3.0% in its plane", "sort": "dissociative adsorption", "process": "epitaxy on Si from the vapour, or its doping, pretreatment or contamination", "equation": "Ge₂H₆(g) → GeH₃* + GeH₃*", "surface": "Si(001)-2×1, strained by −3.0% in its plane: rows of dimers, eight to a cell. It is clean. The site is whichever two nearby dimer atoms give the lowest path (Si and Si), which are bare. In the equation, * marks a group on the surface.", "molecules": ["digermane"], "series": [{"series": "dissociative adsorption, as the strain changes (reaction: Ge₂H₆(g) → GeH₃* + GeH₃*; crystal: Si; face: (001)-2×1; cover of the other sites: none; at whichever two nearby dimer atoms give the lowest path (bare Si and bare Si))", "what_changes": "the strain", "here": "strained by −3.0% in its plane"}, {"series": "dissociative adsorption, as the reaction changes (crystal: Si; face: (001)-2×1; cover of the other sites: none; strain: strained by −3.0% in its plane; at whichever two nearby dimer atoms give the lowest path (bare Si and bare Si))", "what_changes": "the reaction", "here": "Ge₂H₆(g) → GeH₃* + GeH₃*"}, {"series": "dissociative adsorption, as the crystal changes (reaction: Ge₂H₆(g) → GeH₃* + GeH₃*; face: (001)-2×1; cover of the other sites: none; site: whichever two nearby dimer atoms give the lowest path; strain: strained by −3.0% in its plane)", "what_changes": "the crystal", "here": "Si, at whichever two nearby dimer atoms give the lowest path (bare Si and bare Si)"}], "method": {"slab": "The slab has 7 atomic layers, and was built, before its strain, at the bulk's r²SCAN+rVV10 lattice constants. Its lowest two layers are held, as is the underside's ending of H. The top's reconstruction and cover were chosen, and weren't tested against others. For this record DFT relaxed all but the 64 held atoms of the slab's 144 (Si₁₁₂H₃₂), in a periodic cell of 14.91 by 14.91 Å at 90° (2.22 nm²) that is 27.5 Å high.", "dft": "Plane-wave PAW DFT in our DFT code, with a cutoff of 510 eV (around which the plane waves fade out), the single k-point (0.25, 0.25), Gaussian smearing of 0.02 eV and a dipole correction. Each gas is one molecule in a box, at the same cutoff. Structures were converged on r²SCAN+rVV10's own forces, to 0.03 eV/Å unless a doubt says otherwise, by our optimiser, in which a learned potential only chooses the next point. Each energy is then a single point with a search for lower electronic states, magnetic ones included. The values in HSE06-D3(BJ), rev-vdW-DF2 and RPBE are such single points on r²SCAN+rVV10's structures, and not those methods' own minima or saddles. RPBE has no dispersion term, so can put a state that dispersion binds, as it does a large adsorbed molecule, far too high.", "search": "Paths were searched with the potential PET-MAD (PET-MAD-S 1.6, learned from r²SCAN without spin), with D3(BJ) added. From 10 choices of reacting atoms it relaxed 112 poses with the bonds half made, tried to climb from 17 of them to saddles, and drove the bonds from 26 other starts, and found 9 paths, repeats included. The choices were of these sorts: the two halves go to the two atoms of one dimer; the two halves go to neighbouring atoms of two dimers in one row; the two halves go to facing atoms of two dimer rows; the two halves go to opposite ends of two neighbouring dimers. One of the lowest paths was then tried in DFT. Each saddle has a negative curvature in DFT, and was followed down on both sides. A lower path, or another reaction altogether, may exist. Any barrier between the gas and the path's start wasn't searched for in DFT.", "zero_point_terms": "They are harmonic, from the vibrations of 16 atoms at and around the reacting bonds, with all the others held. Each is for r²SCAN+rVV10's own states, and needn't suit a method whose value is between others.", "warnings": "The optimiser's points go through the program's interface for dynamics, which can warn of a trajectory's energy whenever the search jumps to an unrelated structure. A real change of electronic state at a given structure shows against its single point, and is then listed as a doubt."}, "known_errors": ["This sort of step missed our check against measurements. Against 3 measured activation energies of hydrides' and HCl's sticking on Si(001) and Ge(001), with zero-point terms added and the lowest of our mechanisms for each, r²SCAN+rVV10 was off by 0.33 eV on average (98% of their mean size), and too low in each. On the same structures the error was 0.26 eV (77%) in HSE06-D3(BJ), 0.21 eV (62%) in rev-vdW-DF2, 0.19 eV (57%) in RPBE. An apparent activation energy of sticking is only a rough measure of the saddle's energy from the gas.", "In 94 random steps of this kind, a second search with two to four times the tries found a path more than 0.1 eV lower, or one with no barrier, in 6, where barriers averaged 1.0 eV. Six slower ones hadn't ended, and neither search can find a mechanism that wasn't among its routes.", "On our structures, mostly of non-metals, VASP's single points repeated 133 of r²SCAN+rVV10's barriers to 0.008 eV on average (1% of their mean size), and 159 reaction energies to 0.012 eV (1%). A finer k-mesh moved such values by under 0.01 eV on average (under 1%), and by 0.17 eV at most.", "Energies are electronic ones, extrapolated to no smearing, with no zero-point, thermal or entropy terms and no spin–orbit coupling. They hold for this slab and coverage, and the slab's size wasn't varied for this case."], "doubts": ["Some of these results are doubtful; see the notes after them."], "reacting_bonds": {"site_and_mechanism": "the two halves go to facing atoms of two dimer rows", "bonds_to_form": ["Ge145–Si10", "Ge146–Si11"], "bonds_to_break": ["Ge145–Ge146"]}, "outcome": "One saddle was found on the path.", "values": [{"quantity": "barrier", "definition": "The energy of the saddle less that of the adsorbed complex. The path itself starts 0.10 eV above the latter, and no barrier between those two was calculated.", "eV": {"r²SCAN+rVV10": 0.69, "HSE06-D3(BJ)": 0.62, "rev-vdW-DF2": 0.67, "RPBE": 0.85}, "agreement": "The slab's 3 methods with dispersion span 0.07 eV, or 10% of r²SCAN+rVV10's value.", "zero_point_term_to_add_eV": {"r²SCAN+rVV10": 0.01}}, {"quantity": "saddle's energy from the gas", "definition": "The energy of the saddle less that of the reactants apart. It's negative where the saddle lies below the gas's level.", "eV": {"r²SCAN+rVV10": -0.01, "HSE06-D3(BJ)": -0.3, "rev-vdW-DF2": 0.0, "RPBE": 0.89}, "agreement": "The slab's 3 methods with dispersion span 0.30 eV.", "zero_point_term_to_add_eV": {"r²SCAN+rVV10": 0.01}}, {"quantity": "reverse barrier", "definition": "The energy of the saddle less that of the path's end.", "eV": {"r²SCAN+rVV10": 2.04, "HSE06-D3(BJ)": 1.89, "rev-vdW-DF2": 1.61, "RPBE": 1.86}, "agreement": "The slab's 3 methods with dispersion span 0.43 eV, or 21% of r²SCAN+rVV10's value.", "zero_point_term_to_add_eV": {"r²SCAN+rVV10": -0.04}}, {"quantity": "largest rise", "definition": "Each method's own largest rise from one state to a later one, between the reactants and the products, among the states that it calculated. In r²SCAN+rVV10 it's from the adsorbed complex to the saddle.", "eV": {"r²SCAN+rVV10": 0.69, "HSE06-D3(BJ)": 0.62, "rev-vdW-DF2": 0.67, "RPBE": 0.89}, "agreement": "The slab's 3 methods with dispersion span 0.07 eV, or 10% of r²SCAN+rVV10's value.", "zero_point_term_to_add_eV": {"r²SCAN+rVV10": 0.01}}, {"quantity": "adsorption energy", "definition": "The energy of the adsorbed complex less that of the reactants apart. It's negative where the gas binds, before it reacts. Only places near the reacting sites were searched.", "eV": {"r²SCAN+rVV10": -0.7, "HSE06-D3(BJ)": -0.92, "rev-vdW-DF2": -0.67, "RPBE": 0.04}, "agreement": "The slab's 3 methods with dispersion agree on the sign, and span 0.25 eV, or 36% of r²SCAN+rVV10's value. RPBE, without dispersion, has the opposite sign to r²SCAN+rVV10.", "zero_point_term_to_add_eV": {"r²SCAN+rVV10": 0.0}}, {"quantity": "reaction energy", "definition": "The energy of the path's end less that of the reactants apart. It's negative where the step releases energy. The product is the minimum in which this path ends, relaxed again from a start with unpaired spins, and may not be the lowest.", "eV": {"r²SCAN+rVV10": -2.05, "HSE06-D3(BJ)": -2.19, "rev-vdW-DF2": -1.61, "RPBE": -0.97}, "agreement": "The slab's 3 methods with dispersion agree on the sign, and span 0.58 eV, or 28% of r²SCAN+rVV10's value. RPBE, without dispersion, has the same sign as r²SCAN+rVV10.", "zero_point_term_to_add_eV": {"r²SCAN+rVV10": 0.05}}, {"quantity": "reaction energy to the lowest product found", "definition": "The same equation's energy, to the lowest product of a separate search over sites and conformers, which a learned potential proposed and DFT relaxed. No path to that product was calculated. This case's series take this value. Its route or site, before it relaxed: the two halves go to the two atoms of one dimer. In it Si11 is bonded to Si27, Si23, Ge146 and Si12; Si12 is bonded to Si24, Si28, Ge145 and Si11; Ge145 is bonded to H150, H152, H151 and Si12; Ge146 is bonded to H148, H149, H147 and Si11.", "eV": {"r²SCAN+rVV10": -2.51, "HSE06-D3(BJ)": -2.72, "rev-vdW-DF2": -2.29, "RPBE": -1.64}, "agreement": "The slab's 3 methods with dispersion agree on the sign, and span 0.43 eV, or 17% of r²SCAN+rVV10's value. RPBE, without dispersion, has the same sign as r²SCAN+rVV10."}], "rate_constants": {"about": "log₁₀ of rates in s⁻¹ over one saddle at one site, by harmonic transition-state theory. Each takes its method's energies, and r²SCAN+rVV10's quantum vibrations of the atoms that the zero-point terms cover, with those under 50 cm⁻¹ raised to that. The spread is that of the methods with dispersion. It isn't the whole error, since tunnelling, other paths, anharmonic motion and the other atoms' entropy are left out. None is given where a barrier is too low for the theory, or from a molecule that the method binds by under 3kT. They haven't been checked against measurements, and aren't rates of growth or etching.", "tables": [{"of": "From the gas over the saddle. It's for a free site and an ideal gas at 1 Torr, and holds while adsorbed molecules mostly desorb again. None is given where they would mostly fill the site.", "rates": [{"celsius": 400, "log10_per_second": {"r²SCAN+rVV10": 1.2, "HSE06-D3(BJ)": 3.3, "rev-vdW-DF2": 1.1, "RPBE": -5.6}, "spread_in_decades": 2.2}, {"celsius": 600, "log10_per_second": {"r²SCAN+rVV10": 1.4, "HSE06-D3(BJ)": 3.0, "rev-vdW-DF2": 1.3, "RPBE": -3.8}, "spread_in_decades": 1.7}, {"celsius": 800, "log10_per_second": {"r²SCAN+rVV10": 1.5, "HSE06-D3(BJ)": 2.9, "rev-vdW-DF2": 1.5, "RPBE": -2.7}, "spread_in_decades": 1.4}, {"celsius": 1000, "log10_per_second": {"r²SCAN+rVV10": 1.7, "HSE06-D3(BJ)": 2.8, "rev-vdW-DF2": 1.6, "RPBE": -1.9}, "spread_in_decades": 1.2}]}, {"of": "From the adsorbed complex over the saddle. The molecule can desorb instead, so this doesn't rank gases by how readily they react.", "rates": [{"celsius": 400, "log10_per_second": {"r²SCAN+rVV10": 7.3, "HSE06-D3(BJ)": 7.8, "rev-vdW-DF2": 7.5, "RPBE": null}, "spread_in_decades": 0.5}, {"celsius": 600, "log10_per_second": {"r²SCAN+rVV10": 8.5, "HSE06-D3(BJ)": 8.9, "rev-vdW-DF2": 8.7, "RPBE": null}, "spread_in_decades": 0.4}, {"celsius": 800, "log10_per_second": {"r²SCAN+rVV10": 9.3, "HSE06-D3(BJ)": 9.6, "rev-vdW-DF2": 9.4, "RPBE": null}, "spread_in_decades": 0.3}, {"celsius": 1000, "log10_per_second": {"r²SCAN+rVV10": 9.8, "HSE06-D3(BJ)": 10.1, "rev-vdW-DF2": 9.9, "RPBE": null}, "spread_in_decades": 0.3}]}, {"of": "Backwards from the path's end over the saddle.", "rates": [{"celsius": 400, "log10_per_second": {"r²SCAN+rVV10": -2.1, "HSE06-D3(BJ)": -1.0, "rev-vdW-DF2": 1.1, "RPBE": -0.7}, "spread_in_decades": 3.2}, {"celsius": 600, "log10_per_second": {"r²SCAN+rVV10": 1.4, "HSE06-D3(BJ)": 2.2, "rev-vdW-DF2": 3.8, "RPBE": 2.4}, "spread_in_decades": 2.4}, {"celsius": 800, "log10_per_second": {"r²SCAN+rVV10": 3.6, "HSE06-D3(BJ)": 4.3, "rev-vdW-DF2": 5.6, "RPBE": 4.4}, "spread_in_decades": 2.0}, {"celsius": 1000, "log10_per_second": {"r²SCAN+rVV10": 5.1, "HSE06-D3(BJ)": 5.7, "rev-vdW-DF2": 6.8, "RPBE": 5.8}, "spread_in_decades": 1.7}]}]}, "notes": ["HSE06-D3(BJ)'s values are less sure, since the program warned of the surface before the step, the saddle, the path's end and the adsorbed complex (dispersion reference change)."], "states": {"about": "All of these are r²SCAN+rVV10's, unless a key names another method. An atom's number is its place in the cell, and a bonded neighbour is any atom within about 1.3 times the sum of the covalent radii, which at a saddle can be a mere contact. Energies count from the surface before the step, with any arriving gas far away. An imaginary wavenumber is from DFT's curvature along a direction that the optimiser's model gave, so its size is a lower limit. Stiff vibrations are the harmonic ones above 1300 cm⁻¹, of the atoms around the reacting bonds alone. Bader's charges are left out where their basins were doubtful, and on a slab with covalent bonds between like atoms, where their signs can mislead. Löwdin's are on another scale, and are too positive by the electrons that their orbitals miss, as their mean shows. Atoms' moments are Hirshfeld's. A slab's gap and edges are those of the whole thin slab at its k-points, surface states and underside included, so they aren't the material's own. Those points omit Γ, so they can overstate even the slab's gap, and serve only to compare states. Where a molecule has no bound empty level, its LUMO is a state of its box. The dipole is the whole cell's, and is positive where its positive end is on top.", "in_order": [{"state": "the surface before the step", "is": "a minimum", "bonded_neighbours_Å": {"Si10": "Si22 2.30, Si26 2.30, Si9 2.34", "Si11": "Si12 2.34, Si23 2.37, Si27 2.37"}, "loewdin_charges_e": {"Si10": 0.26, "Si11": -0.12, "mean of all atoms": 0.04}, "gap_eV": {"r²SCAN+rVV10": 0.88, "HSE06-D3(BJ)": 1.29}, "band_edges_from_the_vacuum_eV": {"r²SCAN+rVV10": {"highest_filled": -5.46, "lowest_empty": -4.58}, "HSE06-D3(BJ)": {"highest_filled": -5.64, "lowest_empty": -4.36}}, "dipole_e_Å": -0.28}, {"state": "the arriving gas", "is": "a molecule of Ge₂H₆", "lengths_Å": {"Ge145–Ge146": 2.4}, "stiff_vibrations_per_cm": [2136, 2141, 2145, 2146, 2155, 2156], "bonded_neighbours_Å": {"Ge145": "H152 1.52, H151 1.52, H150 1.52, Ge146 2.40", "Ge146": "H148 1.52, H149 1.52, H147 1.52, Ge145 2.40"}, "loewdin_charges_e": {"Ge145": 0.28, "Ge146": 0.28, "mean of all atoms": 0.04}, "homo_lumo_gap_eV": {"r²SCAN+rVV10": 6.99, "HSE06-D3(BJ)": 7.16}}, {"state": "the adsorbed complex", "is": "a minimum off the path, the lowest that was found with the gas whole, which may lie at another site", "energy_eV": -0.7, "lengths_Å": {"Ge145–Ge146": 2.41, "H152–Si10": 1.76, "Ge145–Si10": 3.28}, "stiff_vibrations_per_cm": [1817, 2129, 2134, 2149, 2157, 2168], "bonded_neighbours_Å": {"Si10": "H152 1.76, Si26 2.32, Si22 2.32, Si9 2.40", "Ge145": "H150 1.52, H151 1.53, H152 1.61, Ge146 2.41", "Ge146": "H148 1.52, H149 1.52, H147 1.52, Ge145 2.41", "H152": "Ge145 1.61, Si10 1.76"}, "loewdin_charges_e": {"Si10": 0.25, "Ge145": 0.39, "Ge146": 0.29, "H152": -0.08, "mean of all atoms": 0.04}, "gap_eV": {"r²SCAN+rVV10": 0.89, "HSE06-D3(BJ)": 1.29}, "dipole_e_Å": 0.16, "other_bonds_since_the_reactants": "Si10–H152 formed"}, {"state": "the path's start", "is": "a minimum", "energy_eV": -0.6, "lengths_Å": {"Ge145–Si10": 4.36, "Ge146–Si11": 4.47, "Ge145–Ge146": 2.4}, "other_bonds_since_the_reactants": "Si10–H149 formed"}, {"state": "the saddle", "is": "a saddle", "energy_eV": -0.01, "lengths_Å": {"Ge145–Si10": 2.81, "Ge146–Si11": 3.0, "Ge145–Ge146": 2.58}, "angles_deg": {"Ge146–Ge145–Si10": 72, "Ge145–Ge146–Si11": 177}, "imaginary_wavenumber_per_cm": 119, "stiff_vibrations_per_cm": [2025, 2130, 2138, 2158, 2188, 2189], "bonded_neighbours_Å": {"Si10": "Si26 2.34, Si22 2.34, Si9 2.41, Ge145 2.81", "Si11": "Si12 2.34, Si27 2.36, Si23 2.36", "Ge145": "H150 1.52, H152 1.52, H151 1.55, Ge146 2.58, Si10 2.81", "Ge146": "H149 1.51, H147 1.52, H148 1.52, Ge145 2.58"}, "loewdin_charges_e": {"Si10": 0.2, "Si11": -0.12, "Ge145": 0.2, "Ge146": 0.32, "mean of all atoms": 0.04}, "gap_eV": {"r²SCAN+rVV10": 0.82, "HSE06-D3(BJ)": 1.22}, "dipole_e_Å": -0.02}, {"state": "the path's end", "is": "a minimum", "energy_eV": -2.05, "lengths_Å": {"Ge145–Si10": 2.38, "Ge146–Si11": 2.37, "Ge145–Ge146": 4.04}, "stiff_vibrations_per_cm": [2116, 2119, 2126, 2137, 2143, 2147], "bonded_neighbours_Å": {"Si10": "Si26 2.34, Si22 2.34, Si9 2.38, Ge145 2.38", "Si11": "Si23 2.34, Si27 2.34, Si12 2.37, Ge146 2.37", "Ge145": "H151 1.52, H150 1.52, H152 1.53, Si10 2.38", "Ge146": "H147 1.52, H149 1.53, H148 1.53, Si11 2.37"}, "loewdin_charges_e": {"Si10": 0.04, "Si11": 0.06, "Ge145": 0.24, "Ge146": 0.26, "mean of all atoms": 0.04}, "moments_muB": {"cell": 0.0, "Si12": -0.58, "Si9": 0.56}, "gap_eV": {"r²SCAN+rVV10": 0.73, "HSE06-D3(BJ)": 1.06}, "dipole_e_Å": -0.13}]}, "structures": {"about": "Positions in Å of the reacting groups and the atoms that hold them, with the vacuum along +z. The slab is periodic in its plane, so two bonded atoms may be printed a cell apart. The minima and saddles are r²SCAN+rVV10's.", "the path's start": "Si9 0.55 7.45 15.54; Si10 2.85 7.46 14.87; Si11 7.99 7.45 15.51; Si12 10.20 7.46 14.72; Si22 3.62 5.48 13.94; Si23 7.54 5.71 13.97; Si26 3.62 9.43 13.94; Si27 7.54 9.20 13.98; Ge145 2.19 7.74 19.17; Ge146 4.21 7.59 17.88; H147 5.07 8.85 17.82; H148 5.06 6.35 18.12; H149 3.79 7.39 16.34; H150 1.38 6.48 18.98; H151 2.62 7.88 20.63; H152 1.41 8.97 18.74", "the saddle": "Si9 0.42 7.45 15.51; Si10 2.78 7.46 15.01; Si11 8.10 7.45 15.44; Si12 10.31 7.46 14.70; Si22 3.59 5.52 13.99; Si23 7.55 5.69 13.95; Si26 3.60 9.40 13.99; Si27 7.55 9.21 13.96; Ge145 3.04 7.50 17.81; Ge146 5.41 7.47 16.77; H147 5.83 8.82 17.32; H148 5.88 6.25 17.54; H149 5.43 7.33 15.27; H150 2.22 6.23 17.90; H151 3.89 7.56 19.10; H152 2.20 8.77 17.81", "the path's end": "Si9 0.75 7.45 15.13; Si10 3.13 7.48 15.21; Si11 8.24 7.42 15.23; Si12 10.61 7.46 15.09; Si22 3.65 5.53 14.02; Si23 7.57 5.62 13.90; Si26 3.62 9.40 13.97; Si27 7.54 9.27 13.97; Ge145 3.62 7.76 17.52; Ge146 7.60 7.03 17.48; H147 7.47 8.31 18.30; H148 8.70 6.16 18.07; H149 6.29 6.24 17.54; H150 3.75 6.43 18.24; H151 4.90 8.57 17.72; H152 2.46 8.54 18.14"}, "notes_on_the_results": {"doubts": ["A further relaxation, which began with an unpaired electron on each lone dangling bond, lowered the path's end by 0.16 eV in r²SCAN+rVV10, and the values use that form. The way to it wasn't calculated, and any other state with two such bonds may be too high by about as much.", "The program warned of the lowest product in HSE06-D3(BJ) (dispersion reference change)."]}, "run_times": ["relaxations with the learned potential PET-MAD and D3(BJ) (144 atoms): 42 s on 8 vCPUs (AMD EPYC).", "r²SCAN+rVV10 relaxation in our DFT code, with the learned potential PET-MAD choosing the steps, 10 runs (144 to 154 atoms): 58 to 2,160 s each on 16 vCPUs (AMD EPYC, Intel Xeon).", "r²SCAN+rVV10 single point in our DFT code, with a search for lower electronic states, 12 runs (144 to 152 atoms): 122 to 561 s each on 16 vCPUs (AMD EPYC, AMD EPYC 9755, Intel Xeon).", "search for the step's paths with the learned potential PET-MAD and D3(BJ) (152 atoms): 13,779 s on 16 vCPUs (AMD EPYC).", "r²SCAN+rVV10 relaxation of a molecule in our DFT code, with the learned potential PET-MAD choosing the steps (8 atoms): 21 s on 8 vCPUs (AMD EPYC).", "r²SCAN+rVV10 single point of a molecule in our DFT code, with a search for lower electronic states (8 atoms): 20 s on 8 vCPUs (AMD EPYC).", "r²SCAN+rVV10 search for saddles and their ends in our DFT code, with the learned potential PET-MAD choosing the steps (152 atoms): 869 s on 16 vCPUs (AMD EPYC).", "rev-vdW-DF2 single point of a molecule in our DFT code, with a search for lower electronic states (8 atoms): 14 s on 8 vCPUs (AMD EPYC).", "RPBE single point of a molecule in our DFT code, with a search for lower electronic states (8 atoms): 6 s on 8 vCPUs (AMD EPYC).", "HSE06-D3(BJ) single point of a molecule in our DFT code, with a search for lower electronic states (8 atoms): 18 s on 8 vCPUs (AMD EPYC).", "rev-vdW-DF2 single point in our DFT code, with a search for lower electronic states, 2 runs (144 to 152 atoms): 62 to 129 s each on 16 vCPUs (AMD EPYC, Intel Xeon 6975P-C).", "RPBE single point in our DFT code, with a search for lower electronic states, 2 runs (144 to 152 atoms): 51 to 116 s each on 16 vCPUs (AMD EPYC, Intel Xeon).", "HSE06-D3(BJ) single point in our DFT code, with a search for lower electronic states (144 atoms): 19 s on one H200.", "rev-vdW-DF2 single points on 3 structures in our DFT code, with a search for lower electronic states (152 atoms): 328 s on 16 vCPUs (AMD EPYC).", "RPBE single points on 3 structures in our DFT code, with a search for lower electronic states (152 atoms): 860 s on 16 vCPUs (Intel Xeon).", "HSE06-D3(BJ) single points on 3 structures in our DFT code, with a search for lower electronic states (152 atoms): 2,768 s on 16 vCPUs (Intel Xeon).", "r²SCAN+rVV10 force constants by finite differences in our DFT code, 4 runs (144 to 152 atoms): 690 to 4,062 s each on 16 vCPUs (AMD EPYC, Intel Xeon).", "r²SCAN+rVV10 force constants by finite differences in our DFT code (8 atoms): 106 s on 8 vCPUs (AMD EPYC).", "search for the lowest product with the learned potential PET-MAD and D3(BJ) (152 atoms): 467 s on 16 vCPUs (AMD EPYC).", "HSE06-D3(BJ) single point in our DFT code, with a search for lower electronic states (152 atoms): 544 s on 16 vCPUs (AMD EPYC)."]}